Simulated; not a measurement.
{"formula": "BaMg2InGa", "space_group": "I4mm", "property": "optical response and colour of a metal", "method": {"name": "r²SCAN", "program": "dft", "known_error": "In our tests on 21 metals, its reflectance near 633 nm missed the measured one by 4 percentage points in the median, but by 19 to 28 in copper, TiN and AuAl₂, and in an earlier test by 38 in VN."}, "notes": ["The spectrum is that of independent particles, without local fields or spin–orbit coupling. The free electrons' damping isn't calculated, but taken as 0.1 eV. The transitions between bands are smeared by 0.1 eV, and their lifetimes, which would smooth peaks and dips, are left out.", "A reflectance is a flat surface's at normal incidence, and the colour is that of its mirror reflection in daylight. They and ε are means over polarisations. The film is free-standing and has that mean ε, and the sunlight is AM1.5G. The sphere is far smaller than the wavelength, and a value for a range is a mean over photon energy. The dip is the lowest clear local minimum from 390 to 750 nm, and its place is only rough.", "The lowest plasmon is taken as the first energy at which ε₁ rises through zero with an ε₂ under 2, or under 5 if that zero is sharp. The strongest peak of energy loss can lie far higher. Over 8 eV ε₁ often grazes zero, so the plasmon can be many eV wide, and another zero could have counted. Its energy hasn't been tested against measurement."], "structure": {"cell": {"a": 4.798, "c": 12.089}, "sites": [["Ba", "2a", 0, 0, 0], ["Mg", "4b", 0, 0.5, 0.2392], ["In", "2a", 0, 0, 0.387], ["Ga", "2a", 0, 0, 0.6139]], "relaxed_in": "r²SCAN", "starting_structure": "a calculated one from the Open Quantum Materials Database"}, "values": {"unscreened_plasma_energy_of_free_electrons_eV": 4.58, "least_unscreened_plasma_energy_over_polarisations_eV": 4.19, "polarisation_of_plasmon_and_onset": "along c", "lowest_plasmon_eV": 10.58, "interband_onset_eV": null, "reflectance_percent": {"450 nm": 47, "550 nm": 57, "633 nm": 60, "650 nm": 60}, "permittivity_at_633_nm": {"ε1": -5.9, "ε2": 20}, "dip_in_reflectance": {"wavelength_nm": 430, "reflectance_percent": 42}, "interband_ε2": {"0.5 eV": 27, "0.75 eV": 17, "1 eV": 16, "1.25 eV": 17, "1.5 eV": 18, "2 eV": 19, "3 eV": 11, "5 eV": 3.9}, "plasmonic_quality_−ε1/ε2_at_633_nm": 0.3, "colour_CIELAB": {"L*": 80, "a*": -1, "b*": 9, "C*": 10}, "sunlight_absorbed_by_an_opaque_piece_percent": 43, "daylight_through_a_10_nm_film_percent": 29, "width_of_hyperbolic_range_eV": 0.0, "absorption_of_a_small_sphere_in_water_um2_per_um3": {"400 to 700 nm": 21, "700 to 1350 nm": 6.5}, "mean_interband_ε2_from_800_to_2500_nm": 18}, "ground_state": {"method": "r²SCAN", "program": "dft", "energy_above_hull_meV_per_atom": 3, "magnetic_order": "none"}, "notes_on_the_results": {"notes": ["The free electrons' plasma energy is 4.58 eV (4.2 across c and 5.3 along c). The plasmon is given for light polarised along c, where the crystal conducts best. With the transitions between bands, the lowest plasmon lies at 10.58 eV, where that polarisation's ε₁ rises through zero and ε₂, with the free electrons' part, is 0.24.", "Up to 8 eV, the mean ε₂ of the transitions between bands has local peaks of 25 at 1.7 eV and 12 at 3.2 eV. For light polarised along c, the ε₂ of the transitions between bands is already over 1 at 0.3 eV, the lowest energy that is looked at, so no onset is given. A clear window, in which it stays under 1 just above the plasmon, is looked for only where the plasmon lies under 5 eV.", "At 633 nm, depending on the polarisation, it reflects 59% across c and 62% along c, a contrast of 3 points.", "Between 0.5 and 5 eV, a small sphere of it in water absorbs with its most prominent peak at 2.76 eV, where its cross-section for each volume is 32 μm² per μm³ and ε is −1.0 + 8.3i for the polarisation that absorbs most. By 5 eV that cross-section has risen further, to 139. The sphere's plasmon needs ε₁ near −3.5 and a small ε₂.", "From 1.02 eV to 1.75 eV, ε₁ is negative for one polarisation and positive for another, and that is the widest of several such stretches. But to count as hyperbolic it has to be larger in size than ε₂ in both, and no such range is 0.05 eV wide. Within that stretch it comes nearest at 1.68 eV, where ε is 5.0 + 26i across c and −4.2 + 24i along c."]}, "run_times": {"this_property": ["r²SCAN single point with independent-particle optics (5 atoms, 512 k-points, 44 empty bands, k·p interpolation between the k-points): 4.5 min on 4 vCPUs (AMD EPYC)."]}}